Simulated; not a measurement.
{"formula": "BaRuZnGa2", "space_group": "P4/mmm", "property": "orbital make-up of the electronic states", "method": {"name": "r²SCAN, with Löwdin's projections of the states", "program": "our DFT code", "known_error": "In our tests on 61 crystals, our DFT code and VASP agreed within 0.05 eV on a centre and 1 point on a share nine times in ten, but another choice of orbitals often changes a share by 10 to 60% of itself, and typically moves a centre by 0.1 eV, or by 0.3 for an early metal's d and 0.7 for a metal's p."}, "notes": ["Our DFT code projects the states on free atoms' orbitals, made orthogonal by Löwdin's method, and our own script averages over energy, so counts and shares are approximate.", "A shell's centre is the mean energy of the middle 80% of its filled states, over all its element's atoms, and its marks are the means around their 10% and 90% points. Its count includes its share of the bonds, so a formally empty shell has one too.", "In our tests against measurement (in arXiv:1505.05245 and arXiv:2007.11150), r²SCAN put the d states of Zn and Cd 1.6 to 3.2 eV too high.", "Energies are from the Fermi level, and states are counted down to −12 eV, or −17 for Ba 5p, Zn 3d, Ga 4s and Ga 4p. A shell may have gaps between its marks, so its centre is a mean and needn't be a level. Weight in a distant band can pull a mark far out, and the centre too.", "Densities of states are of both spins, and are converged to about 5%, except beside narrow peaks and in dips. Those at the Fermi level are averaged over about 0.1 eV, so beside a steep edge they take in its tail.", "The rest of the states lies in shells that aren't named, such as most elements' outer s, or in no orbital, as between the atoms. Most metals' empty p shells aren't projected on, so their neighbours' counts and shares take in part of that weight.", "The empty d shell of Ba is projected on for the shares, and not for the counts.", "The d shell of Ba is wide enough to take in part of the neighbours' states, so its weight at the Fermi level can be too high.", "These states are calculated without spin–orbit coupling, which would split Ba 5p."], "values": {"filled_shells": {"Ba 5p": {"electrons_per_atom": 5.9, "centre_eV": -14.13, "lower_mark_eV": -14.2, "upper_mark_eV": -13.6}, "Ru 4d": {"electrons_per_atom": 7.7, "centre_eV": -2.52, "lower_mark_eV": -4.5, "upper_mark_eV": -1.5}, "Zn 3d": {"electrons_per_atom": 10.0, "centre_eV": -7.17, "lower_mark_eV": -7.3, "upper_mark_eV": -7.0}, "Ga 4s": {"electrons_per_atom": 1.4, "centre_eV": -6.25, "lower_mark_eV": -7.8, "upper_mark_eV": -4.0}, "Ga 4p": {"electrons_per_atom": 2.3, "centre_eV": -2.54, "lower_mark_eV": -6.7, "upper_mark_eV": -0.7}}, "states_at_the_fermi_level_per_eV_per_atom": 0.26, "mean_states_per_eV_per_atom_in_ranges_from_the_fermi_level": {"−1.5 to 0 eV": 0.33, "−0.3 to 0 eV": 0.23, "0 to 0.3 eV": 0.35, "0 to 1.5 eV": 0.42}, "shares_at_the_fermi_level_percent": {"Ba 5d": 44, "Ga 4p": 29, "Ru 4d": 17, "Ga 4s": 1, "Zn 3d": 1, "the rest": 8}, "states_at_the_fermi_level_per_eV_per_atom_of_its_element": {"Ba 5d": 0.58, "Ru 4d": 0.23, "Zn 3d": 0.008, "Ga 4s": 0.007, "Ga 4p": 0.19}}, "structure": {"cell": {"a": 4.805, "c": 4.948}, "sites": [["Ba", "1a", 0, 0, 0], ["Ru", "1d", 0.5, 0.5, 0.5], ["Zn", "1c", 0.5, 0.5, 0], ["Ga", "2e", 0, 0.5, 0.5]], "relaxed_in": "r²SCAN", "starting_structure": "a calculated one from the Open Quantum Materials Database"}, "ground_state": {"method": "r²SCAN", "program": "our DFT code", "energy_above_hull_meV_per_atom": 0, "magnetic_order": "none"}, "notes_on_the_results": {"notes": ["Within 1.5 eV of the Fermi level the density of states, per eV and atom and averaged over about 0.1 eV, is highest (0.70) at the upper end of that range. Within 1.5 eV of the Fermi level it is lowest (0.17) at +0.95 eV."]}, "run_times": {"this_property": ["Our DFT code, r²SCAN single point with density of states, 2 runs (5 atoms, 448 k-points, 2,548-point k-mesh for the density of states): 31 to 46 s each on 4 vCPUs (AMD EPYC).", "Of these, the runs added for the analysis of the shells (methods run: r²SCAN) used 3.1 vCPU-minutes.", "Of these, the runs added for the analysis of the Fermi level (methods run: r²SCAN) used 2.1 vCPU-minutes.", "A calculation may also rest on runs that weren't added for it."]}}